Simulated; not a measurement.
{"formula": "Mg3N2", "space_group": "Ia-3", "property": "point defect", "of": {"defect": "Li on Mg's site"}, "method": {"name": "HSE06 supercell at one k-point, with the atoms held where r²SCAN left them after a search in PBEsol, and corrected for its size", "program": "VASP 6.6.1, with our DFT code for the band gap and the permittivities, and pydefect 0.10.1 for the correction", "known_error": "Only two deep acceptors' levels were checked, which were 0.06 and 0.13 eV deeper than measured; it binds localised holes less deeply than our study in r²SCAN, by up to 2 eV in the widest gaps."}, "notes": ["Charges from +1 to −1 were calculated, in a supercell of 80 atoms whose images lie 9.9 Å apart. There, at one mean-value k-point, away from Γ, VASP relaxed six defect structures with PBEsol, and then, with r²SCAN, the best at each charge that the defect held. A relaxation stops, often at its first step in the second functional, once it is predicted to gain under 4 meV more in the first or 8 meV in the second, and that gain is counted. One that runs out of steps may have up to 50 meV left. The size correction (after Kumagai and Oba) uses a static permittivity of 9.7.", "Only the nearest neighbours are listed, so longer bonds may be left out.", "The remaining notes are on the crystal's structure and ground state.", "The gap in r²SCAN is typically 20 to 30% too narrow, by our tests."], "caution": "Some of these results are doubtful; see the notes after them.", "values": {"host_band_gap_eV": 2.75, "stable_charges": [0, -1], "further_charges_may_be_stable": true, "transition_levels": [{"charges": "0/-1", "above_valence_band_eV": 0.71, "below_conduction_band_eV": 2.04}]}, "structure": {"cell": {"a": 9.932}, "sites": [["Mg", "48e", 0.0978, 0.139, 0.6323], ["N", "8a", 0, 0, 0], ["N", "24d", 0.2808, 0, 0.25]], "relaxed_in": "r²SCAN", "starting_structure": "a calculated one from the Materials Project"}, "ground_state": {"method": "r²SCAN", "program": "our DFT code", "energy_above_hull_meV_per_atom": 0, "magnetic_order": "none"}, "notes_on_the_results": {"notes": ["VASP then ran HSE06 on two of the defect's structures and on the perfect cell, with the atoms held. Those are the states that were stable in r²SCAN or might become so, and the hybrid hasn't tested any other charge. The valence-band top is the perfect cell's highest level, moved by r²SCAN's step from its k-point to the true top, and the gap of 2.8 eV is HSE06's by our DFT code.", "As the Fermi level rises through the gap, the defect's charge goes from 0 to −1. (0/−1) lies 0.71 eV above the valence-band top and 2.04 eV below the conduction-band bottom. No positive state was found to be stable in the gap (but no starting structure put a second hole into the first one's distortion).", "Counting from the valence-band top, the study from r²SCAN's energies, in the same gap, has (0/−1) at 0.88 eV. That study's energy at a charge of 0 isn't plain r²SCAN's, whose self-interaction tends to spread a carrier. The trapped hole's energy is taken from its orbital, as calculated in the same structure without that carrier.", "At a charge of −1, it has 4 N at 2.11 to 2.26 Å, where Mg had 4 N at 2.08 to 2.17 Å. At a charge of 0, with one unpaired electron and 60% of the atoms' spin on one N, it has 3 N at 2.05 to 2.17 Å, where Mg had 4 N at 2.08 to 2.17 Å.", "With self-interaction taken out, the study in r²SCAN traps a hole 0.88 eV from the valence-band top, at a charge of 0. Methods can differ by half an eV or more on such a carrier, even on one structure.", "HSE06 often makes so wide a gap too narrow, by a few tenths of an eV or, in the widest, by over 2 eV, so levels may lie further from one edge or both than is given, and one just inside the true gap may be missed."]}, "run_times": {"this_property": ["Our DFT code, r²SCAN single point (40 atoms, 3×3×3 k-mesh): 6 s on 4 vCPUs (Intel Xeon).", "Our DFT code, HSE06 single point with band energies (40 atoms, 3×3×3 k-mesh, bands at 1 k-point): 51 s on 16 vCPUs (AMD EPYC).", "Our DFT code, r²SCAN single point with band energies (40 atoms, 32 k-points, bands at 4 k-points): 11 s on 4 vCPUs (Intel Xeon).", "Our DFT code, r²SCAN DFPT Γ-point phonons, permittivity and Born charges with their ground state (40 atoms, 32 k-points, 32-point k-mesh for the density and further k-points of its own for the field's response): 98 s on 16 vCPUs (AMD EPYC).", "pydefect, finite-size charge corrections, 13 runs: 2 to 6 s each on 4 vCPUs, summing to 43 s.", "Its runs, timed or not, include those on the perfect crystal, and the semilocal search for the defect's structures."]}}